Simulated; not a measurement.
{"formula": "C12H28Cs2MgN12O22", "space_group": "P-1", "property": "band gap", "method": {"name": "HSE06, without phonons or spin–orbit coupling, but for the values that name the coupling", "program": "dft"}, "notes": ["Coordinates of k are in the reciprocal axes of the conventional cell."], "structure": {"cell": {"a": 6.524, "b": 11.537, "c": 11.722, "alpha": 113.57, "beta": 102.69, "gamma": 103.17}, "sites": [["Cs", "2i", 0.1657, 0.9484, 0.3321], ["Mg", "1a", 0, 0, 0], ["C", "2i", 0.236, 0.4773, 0.8578], ["C", "2i", 0.2393, 0.4775, 0.4511], ["C", "2i", 0.2448, 0.4776, 0.2545], ["C", "2i", 0.3319, 0.6909, 0.4474], ["C", "2i", 0.338, 0.6878, 0.8488], ["C", "2i", 0.3533, 0.6941, 0.052], ["O", "2i", 0.0155, 0.1291, 0.1882], ["O", "2i", 0.141, 0.1603, 0.971], ["O", "2i", 0.1593, 0.1933, 0.5518], ["O", "2i", 0.1813, 0.3538, 0.8069], ["O", "2i", 0.2176, 0.4199, 0.1332], ["O", "2i", 0.2109, 0.4204, 0.5198], ["O", "2i", 0.2728, 0.9846, 0.714], ["O", "2i", 0.3139, 0.0023, 0.0831], ["O", "2i", 0.3646, 0.7438, 0.7792], ["O", "2i", 0.3928, 0.7565, 0.1738], ["O", "2i", 0.3754, 0.8139, 0.5002], ["N", "2i", 0.2112, 0.4089, 0.3217], ["N", "2i", 0.2601, 0.548, 0.7888], ["N", "2i", 0.2771, 0.555, 0.9895], ["N", "2i", 0.301, 0.6167, 0.5118], ["N", "2i", 0.3084, 0.6167, 0.3177], ["N", "2i", 0.3867, 0.7595, 0.9809], ["H", "2i", 0.0846, 0.2291, 0.237], ["H", "2i", 0.1058, 0.8976, 0.7811], ["H", "2i", 0.1603, 0.2542, 0.5136], ["H", "2i", 0.1566, 0.2527, 0.033], ["H", "2i", 0.1902, 0.2528, 0.6451], ["H", "2i", 0.2375, 0.497, 0.689], ["H", "2i", 0.2921, 0.1678, 0.9688], ["H", "2i", 0.2559, 0.5053, 0.0451], ["H", "2i", 0.2982, 0.921, 0.6386], ["H", "2i", 0.3206, 0.6661, 0.6111], ["H", "2i", 0.3396, 0.6683, 0.2652], ["H", "2i", 0.3618, 0.9241, 0.048], ["H", "2i", 0.3962, 0.0704, 0.7525], ["H", "2i", 0.4471, 0.0847, 0.1348]], "relaxed_in": "r²SCAN+rVV10", "starting_structure": "a measured one from the Crystallography Open Database"}, "values": {"band_gap_eV": 6.06, "gap_type": "indirect, but nearly direct", "valence_top_at": "zone-boundary point k = (−0.5, 0.5, 0.5)", "conduction_bottom_at": "zone-boundary point k = (0.5, 0, 0)", "least_direct_gap_eV": 6.08, "least_direct_gap_at": "zone-boundary point k = (0.5, 0, 0)", "band_gap_with_spin_orbit_eV": 6.06}, "ground_state": {"method": "r²SCAN+rVV10", "program": "dft", "energy_above_hull_meV_per_atom": 19, "band_gap_eV": 5.04, "magnetic_order": "none"}, "notes_on_the_results": {"notes": ["Spin–orbit coupling doesn't change the gap in r²SCAN on this structure, and so is taken not to change HSE06's."], "on_the_method": {"known_error": "In our tests on 19 crystals other than halides to which it gave over 6 eV, HSE06 missed the measured gap, mostly an edge of absorption, by 0.65 eV on average, and was usually too narrow."}}, "run_times": {"this_property": ["HSE06 single point with band energies (77 atoms, 12 k-points, bands at 6 k-points): 42 s on 32 vCPUs (AMD EPYC).", "r²SCAN single point, 2 runs (77 atoms): 12 s (16 k-points) and 16 s (60 k-points) on 16 vCPUs (AMD EPYC).", "r²SCAN single point with band energies, 2 runs (77 atoms, 16 k-points): 28 s (bands at 45 k-points) and 42 s (bands at 82 k-points) on 16 vCPUs (AMD EPYC).", "r²SCAN+SOC single point with band energies (77 atoms, 16 k-points, with a search for the band edges over many further k-points): 42 s on 16 vCPUs (AMD EPYC).", "Together these used 60 vCPU-minutes.", "Of these, the runs added for a study of the band edges with spin–orbit coupling (methods run: r²SCAN, r²SCAN+SOC) used 37 vCPU-minutes.", "A calculation may also rest on runs that weren't added for it."]}}